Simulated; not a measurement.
{"material": "Cmcm HfGe₂(010) on Pm-3m Ti₃AlN(100)", "family": "joints between two conductors", "design": {"substrate": "Ti3AlN", "film": "HfGe2", "fit": 1}, "method": "One abrupt interface between two stoichiometric slabs in vacuum, at 0 K, with the film strained to the substrate. Indices are on the axes of each space group's standard setting. Each crystal was relaxed beforehand in r²SCAN+rVV10 in VASP. The learned potential PET-MAD ranked its faces and endings, and with D3 chose the arrangement, and but for magnetic metals and some other magnets set the film's thinning and inner displacements and each slab's far face, which DFT holds as they are. r²SCAN+rVV10 in our DFT code (PAW, 480 eV, dipole correction) relaxed up to 6 Å on each side of the interface, and the same atoms of each slab alone, for up to three pairs of endings. The values are those of the pair with the highest work of separation less the cost of its two cuts, which is the potential's less what the bare slabs gain in DFT.", "check_against_measurements": {"summary": "The works were compared with published values for 30 pairs. The 6 pairs of solid elements, whose values rest on estimated surface energies, were 0.27 J/m² off (root mean square), but the 24 of a metal on a carbide, nitride or boride, mostly measured as liquid drops and then raised by 28% (the median by which the solid metals' calculated surface energies exceed their liquids' measured surface tensions), were 1.3 J/m² too high on average, and their differences hardly beat predicting none (1.15 against 1.26 J/m²). The work functions of 41 faces, nearly all of elements, were 0.31 eV off, and 0.11 eV too low on average. Works between other compounds, and the distance, are unchecked. About a fifth of the library was added after this comparison: most of its magnets, ordered alloys and semimetals, every crystal of over 24 atoms, and those with Pr, Nd or a noble gas.", "properties": {"work of separation": {"bar": "missed, with an error in a change of 1.18 J/m², against a bar of 0.45 and 1.44 for predicting no change", "least_change_taken_as_resolved": "1.45 J/m²"}, "contact potential": {"bar": "missed, with an error in a change of 0.41 eV, against a bar of 0.30 and 0.82 for predicting no change", "least_change_taken_as_resolved": "0.45 eV"}}}, "warnings": ["Nothing tests how far the two crystals would react in time, or whether this interface could be grown. Other faces, endings or oxygen contents can give very different values."], "caution": "Some of these results are doubtful; see the notes after them.", "substrate": {"formula": "Ti3AlN", "space_group": "Pm-3m", "lattice_lengths_A": [4.11, 4.11, 4.11], "face": "(100)", "cells_in_the_ending": 1, "outer_planes_before_relaxing": "Ti₂N, TiAl at 2.1 Å", "on_the_relaxed_bare_face": "each element's outermost atom lies at a depth of 0.0 Å for N, 0.3 Å for Ti and 2.2 Å for Al", "bare_work_function_eV": 3.78}, "film": {"formula": "HfGe2", "space_group": "Cmcm", "lattice_lengths_A": [3.78, 14.938, 3.733], "face": "(010)", "cells_in_the_ending": 1, "outer_planes_before_relaxing": "Hf, Ge at 0.7 Å, Ge at 2.5 Å", "on_the_relaxed_bare_face": "each element's outermost atom lies at a depth of 0.0 Å for Ge and 1.2 Å for Hf", "note": "The lattice lengths are the unstrained crystal's, and the bare levels the strained film's.", "bare_work_function_eV": 4.31}, "fit": "5 cells of HfGe₂(010) on 4 of Ti₃AlN(100), with [201] along [010], in 67.6 Å² and 120 atoms; the film is strained by −1.5% and −2.8% in the plane and +2.2% along its normal", "values": {"work_of_separation_J_per_m2": 2.99, "shortest_distance_across_A": 2.27, "contact_potential_eV": 0.53}, "standard_errors": {"work_of_separation_J_per_m2": 0.04, "contact_potential_eV": 0.4, "shortest_distance_across_A": 0.16}, "definitions": {"work_of_separation_J_per_m2": "The energy to part the interface into two relaxed slabs, with the film still strained.", "shortest_distance_across_A": "The shortest distance between an atom of the substrate and one of the film.", "contact_potential_eV": "The film's work function less the substrate's, on the bare faces that join.", "standard_errors": "Rough allowances for tied endings, a field in a slab, charge in r²SCAN's bands or a semimetal's gap on the k-mesh. They aren't statistical, and leave out the method's own error."}, "search": ["the learned potential PET-MAD, with D3's dispersion, relaxed 32 placings of 4 pairs of endings, and has a work of separation of 2.96 J/m² for this one", "Ti₃AlN ends, before relaxing and in one cell of its face, in Ti₂N, TiAl at 2.1 Å", "HfGe₂ ends, before relaxing and in one cell of its face, in Hf, Ge at 0.7 Å, Ge at 2.5 Å"], "other_endings": ["in the same DFT with HfGe₂ ending in Ge₂, Hf at 2.2 Å, Ge at 2.9 Å, which ranks 0.03 J/m² behind: contact potential +1.33 eV and work of separation 2.96 J/m², with a bare work function of 5.11 eV for HfGe₂ and Ge–Ti nearest across (its joined cell's furthest atom, of Ti, moved 0.66 Å)", "in the same DFT with Ti₃AlN ending in TiAl, Ti₂N at 2.1 Å and HfGe₂ ending in Ge₂, Hf at 2.2 Å, Ge at 2.9 Å, which ranks 0.07 J/m² behind: contact potential +0.99 eV and work of separation 2.91 J/m², with a bare work function of 4.12 eV for Ti₃AlN, a bare work function of 5.11 eV for HfGe₂ and Ge–Ti nearest across (its joined cell's furthest atom, of Ti, moved 0.41 Å)", "another pair of endings ties with the first, in this ranking or in the potential's alone, so its values could have come first"], "bonding": "shortest distance across 2.27 Å (Hf–N, the film's atom first); contacts within 1.17 times their covalent radii and 0.7 Å of both atoms' shortest: Hf–N 5.9 per nm² at 2.27–2.36 Å, Ge–Ti 11.8 per nm² at 2.65–2.76 Å, Hf–Ti 14.8 per nm² at 2.84–3.17 Å", "structure": {"cell_A": [[8.219, 0.0, 0.0], [0.0, 8.219, 0.0], [0.0, 0.0, 38.4]], "symbols": "Ti Al Ti Ti N Ti Al Ti Ti N Ti Al Ti Ti N Ti Al Ti Ti N Ti Al Ti Ti N Ti Al Ti Ti N Ti Al Ti Ti N Ti Al Ti Ti N Ti Al Ti Ti N Ti Al Ti Ti N Ti Al Ti Ti N Ti Al Ti Ti N Ge Ge Hf Ge Ge Hf Ge Ge Hf Ge Ge Hf Ge Ge Hf Ge Ge Hf Ge Ge Hf Ge Ge Hf Ge Ge Hf Ge Ge Hf Ge Ge Hf Ge Ge Hf Ge Ge Hf Ge Ge Hf Ge Ge Hf Ge Ge Hf Ge Ge Hf Ge Ge Hf Ge Ge Hf Ge Ge Hf", "substrate_atoms": 60, "positions_from_the_learned_potential_A": [[2.05, 2.06, 6.56], [0.0, 0.0, 6.63], [8.22, 2.05, 8.58], [2.06, 0.0, 8.58], [2.06, 2.05, 8.57], [2.06, 2.06, 10.62], [0.0, 0.0, 10.64], [0.01, 2.05, 12.58], [2.04, 0.01, 12.74], [2.06, 2.06, 12.68], [1.83, 2.17, 14.71], [0.0, 0.0, 14.68], [7.99, 1.88, 17.01], [2.18, 8.04, 16.35], [1.83, 1.85, 16.79], [2.05, 6.17, 6.56], [0.0, 4.11, 6.63], [8.22, 6.16, 8.58], [2.06, 4.11, 8.58], [2.06, 6.16, 8.57], [2.06, 6.17, 10.62], [0.0, 4.11, 10.64], [8.21, 6.16, 12.58], [2.0, 4.12, 12.58], [2.04, 6.17, 12.68], [1.96, 5.94, 14.71], [0.01, 4.11, 14.77], [0.24, 6.34, 17.01], [1.92, 3.94, 16.99], [2.28, 5.97, 16.79], [6.16, 2.06, 6.56], [4.11, 0.0, 6.63], [4.11, 2.05, 8.58], [6.17, 0.0, 8.58], [6.17, 2.05, 8.57], [6.17, 2.06, 10.62], [4.11, 0.0, 10.64], [4.12, 2.12, 12.72], [6.18, 8.22, 12.74], [6.18, 2.05, 12.68], [6.27, 2.29, 14.71], [4.11, 0.0, 14.55], [3.87, 2.11, 16.45], [6.04, 0.18, 16.35], [5.95, 2.26, 16.79], [6.16, 6.17, 6.56], [4.11, 4.11, 6.63], [4.11, 6.16, 8.58], [6.17, 4.11, 8.58], [6.17, 6.16, 8.57], [6.17, 6.17, 10.62], [4.11, 4.11, 10.64], [4.1, 6.1, 12.71], [6.22, 4.11, 12.58], [6.16, 6.16, 12.68], [6.39, 6.05, 14.71], [4.11, 4.11, 14.63], [4.35, 6.11, 16.45], [6.31, 4.29, 16.98], [6.4, 6.38, 16.78], [0.0, 0.01, 31.84], [5.76, 0.83, 31.81], [7.4, 1.65, 29.52], [6.58, 7.4, 29.06], [0.82, 2.47, 27.2], [0.0, 0.0, 26.44], [6.58, 7.4, 24.26], [7.4, 1.65, 24.26], [5.75, 0.83, 22.11], [8.22, 0.0, 21.58], [7.54, 1.46, 19.65], [1.83, 1.03, 18.92], [4.93, 6.59, 31.84], [2.47, 7.41, 31.81], [4.11, 0.0, 29.52], [3.29, 5.76, 29.06], [5.75, 0.82, 27.2], [4.93, 6.58, 26.44], [3.29, 5.76, 24.26], [4.11, 0.0, 24.26], [2.47, 7.4, 22.11], [4.84, 6.66, 21.13], [4.11, 0.0, 18.13], [6.4, 7.2, 18.93], [1.65, 4.95, 31.84], [7.4, 5.76, 31.81], [0.83, 6.58, 29.52], [0.0, 4.11, 29.06], [2.47, 7.4, 27.2], [1.65, 4.94, 26.44], [0.0, 4.11, 24.26], [0.82, 6.58, 24.26], [7.33, 5.75, 22.1], [1.64, 4.96, 21.33], [0.69, 6.77, 19.65], [3.04, 5.99, 18.95], [6.58, 3.3, 31.84], [4.11, 4.12, 31.81], [5.76, 4.93, 29.52], [4.93, 2.47, 29.06], [7.4, 5.76, 27.2], [6.58, 3.29, 26.44], [4.93, 2.47, 24.26], [5.76, 4.93, 24.26], [4.11, 4.11, 22.08], [6.58, 3.27, 21.32], [5.52, 4.8, 19.47], [0.0, 4.12, 19.26], [3.29, 1.66, 31.84], [0.82, 2.48, 31.81], [2.47, 3.29, 29.52], [1.65, 0.82, 29.06], [4.11, 4.11, 27.2], [3.29, 1.65, 26.44], [1.65, 0.82, 24.26], [2.47, 3.29, 24.26], [0.89, 2.47, 22.1], [3.38, 1.57, 21.13], [2.7, 3.43, 19.48], [5.19, 2.24, 18.94]], "relaxed_positions_A": [[2.05, 2.06, 6.56], [0.0, 0.0, 6.63], [8.22, 2.05, 8.58], [2.06, 0.0, 8.58], [2.06, 2.05, 8.57], [2.06, 2.06, 10.62], [0.0, 0.0, 10.64], [0.0, 2.14, 12.58], [1.97, -0.0, 12.75], [2.06, 2.05, 12.69], [1.85, 2.18, 14.73], [0.0, 0.0, 14.66], [8.04, 2.24, 17.02], [2.03, 8.01, 16.43], [1.85, 1.84, 16.82], [2.05, 6.17, 6.56], [0.0, 4.11, 6.63], [8.22, 6.16, 8.58], [2.06, 4.11, 8.58], [2.06, 6.16, 8.57], [2.06, 6.17, 10.62], [0.0, 4.11, 10.64], [8.22, 6.08, 12.58], [2.06, 4.11, 12.58], [2.06, 6.17, 12.69], [1.93, 5.96, 14.72], [0.0, 4.11, 14.8], [0.19, 5.99, 17.02], [2.26, 3.9, 17.08], [2.27, 5.96, 16.82], [6.16, 2.06, 6.56], [4.11, 0.0, 6.63], [4.11, 2.05, 8.58], [6.17, 0.0, 8.58], [6.17, 2.05, 8.57], [6.17, 2.06, 10.62], [4.11, 0.0, 10.64], [4.11, 2.08, 12.77], [6.26, 8.22, 12.75], [6.16, 2.05, 12.69], [6.29, 2.27, 14.72], [4.11, 0.0, 14.56], [3.96, 1.92, 16.37], [6.19, 0.21, 16.43], [5.95, 2.27, 16.82], [6.16, 6.17, 6.56], [4.11, 4.11, 6.63], [4.11, 6.16, 8.58], [6.17, 4.11, 8.58], [6.17, 6.16, 8.57], [6.17, 6.17, 10.62], [4.11, 4.11, 10.64], [4.12, 6.14, 12.77], [6.17, 4.11, 12.58], [6.17, 6.17, 12.69], [6.38, 6.05, 14.73], [4.11, 4.11, 14.71], [4.27, 6.3, 16.37], [5.97, 4.32, 17.08], [6.38, 6.38, 16.82], [0.0, 0.01, 31.93], [5.76, 0.83, 31.9], [7.4, 1.65, 29.61], [6.58, 7.4, 29.15], [0.82, 2.47, 27.29], [0.0, 0.0, 26.53], [6.58, 7.4, 24.35], [7.4, 1.65, 24.35], [5.77, 0.8, 22.21], [8.22, 0.0, 21.49], [7.47, 1.49, 19.61], [1.8, 1.06, 18.95], [4.93, 6.59, 31.93], [2.47, 7.41, 31.9], [4.11, 0.0, 29.61], [3.29, 5.76, 29.15], [5.75, 0.82, 27.29], [4.93, 6.58, 26.53], [3.29, 5.75, 24.35], [4.11, 0.0, 24.35], [2.46, 7.42, 22.21], [4.84, 6.67, 21.21], [4.11, 0.0, 18.18], [6.42, 7.16, 18.95], [1.65, 4.95, 31.93], [7.4, 5.76, 31.9], [0.83, 6.58, 29.61], [0.0, 4.11, 29.15], [2.47, 7.4, 27.29], [1.65, 4.93, 26.53], [0.0, 4.11, 24.35], [0.82, 6.58, 24.35], [7.34, 5.76, 22.19], [1.63, 4.98, 21.44], [0.76, 6.73, 19.61], [3.14, 5.92, 19.01], [6.58, 3.3, 31.93], [4.11, 4.12, 31.9], [5.76, 4.93, 29.61], [4.93, 2.47, 29.15], [7.4, 5.76, 27.29], [6.58, 3.29, 26.53], [4.93, 2.47, 24.35], [5.76, 4.93, 24.35], [4.11, 4.11, 22.19], [6.59, 3.24, 21.44], [5.62, 4.8, 19.71], [0.0, 4.11, 19.29], [3.29, 1.66, 31.93], [0.82, 2.48, 31.9], [2.47, 3.29, 29.61], [1.65, 0.82, 29.15], [4.11, 4.11, 27.29], [3.29, 1.65, 26.53], [1.65, 0.82, 24.35], [2.47, 3.29, 24.35], [0.88, 2.46, 22.19], [3.38, 1.55, 21.21], [2.6, 3.42, 19.71], [5.08, 2.31, 19.01]], "largest_force_eV_per_A": 0.053}, "notes_on_the_results": {"warnings": ["The joined cell has rearranged, moving an atom of Ge in HfGe₂ by 1.5 Å, and another search could end elsewhere.", "Alone, the slab of HfGe₂ has rearranged, moving an atom of Ge by 1.6 Å, much as in the joined cell. Its bare levels are that slab's, and the work is measured against it."]}, "run_times": ["structure search with the learned potential PET-MAD and D3 (120 atoms): 186 s on 16 vCPUs (AMD EPYC).", "r²SCAN+rVV10 relaxation of a slab in our DFT code, 7 runs (60 to 120 atoms): 23 to 823 s each on 16 vCPUs (AMD EPYC, Intel Xeon).", "r²SCAN+rVV10 single point of a slab in our DFT code, 7 runs (60 to 120 atoms): 33 to 435 s each on 16 vCPUs (AMD EPYC, Intel Xeon)."]}